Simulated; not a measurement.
{"material": "CaNiIn4", "structure_type": "space group Cmcm", "space_group": "Cmcm (63)", "method": "Plane-wave PAW DFT, on a perfect, fully ordered crystal. r²SCAN, PBEsol and RPBE each relaxed it at 0 K within its space group, and searched its primitive cell for a lower electronic or magnetic state. Each keeps its own lattice. The main method is r²SCAN, whose lattice and moments any further method takes, with no such search. Spin–orbit coupling is left out unless it's named. Each film or square line is a flawless single crystal at 295 K, with the bulk's bands, and with walls that are assumed to scatter every electron diffusely. Grain boundaries, liners, surface states and confinement are left out, so the narrowest widths only show that model's limit. It's solved in the relaxation-time approximation, in which each state takes the transport time of the nearest patch of the Fermi surface in the bulk's full Boltzmann solution for scattering by phonons. A mean is over 192 evenly spread orientations, as for long grains in series.", "lab_check": "This model passed its lab check on elemental metals' films. With diffuse faces the main method differed from 16 measured rises in resistivity of thin single-crystal films, of 6 elemental metals and nearly all from one laboratory, by 39% on average (12 too low), where our limit for passing is 50%, and gave about half of the one magnet's. It differed from 12 less certain values by a factor of 1.5 on average. An earlier study of this model missed a stricter limit on more films. Lines are unchecked. No compound has a firm check.", "conventional_cell_by_method": {"r²SCAN": {"a_A": 4.4065, "b_A": 16.6462, "c_A": 7.3247}, "PBEsol": {"a_A": 4.3713, "b_A": 16.528, "c_A": 7.2557}, "RPBE": {"a_A": 4.5092, "b_A": 17.0553, "c_A": 7.5333}}, "primitive_cell_in_r²SCAN": {"vectors_A": [[2.2032, -8.3231, 0.0], [2.2032, 8.3231, 0.0], [0.0, 0.0, 7.3247]], "fractional_sites": [["Ca", 0.6248, 0.3752, 0.25], ["Ca", 0.3752, 0.6248, 0.75], ["Ni", 0.2737, 0.7263, 0.25], ["Ni", 0.7263, 0.2737, 0.75], ["In", 0.0, 0.0, 0.0], ["In", 0.0, 0.0, 0.5], ["In", 0.4275, 0.5725, 0.25], ["In", 0.5725, 0.4275, 0.75], ["In", 0.8119, 0.1881, 0.0486], ["In", 0.1881, 0.8119, 0.5486], ["In", 0.8119, 0.1881, 0.4514], ["In", 0.1881, 0.8119, 0.9514]]}, "largest_difference_from_a_fuller_solution_on_the_Cartesian_axes_at_5_to_20_nm_percent": {"r²SCAN": 1.7, "PBEsol": 1.4, "RPBE": 1.5, "r²SCAN with spin–orbit coupling": 1.4}, "widths_nm": [2, 3, 4, 5, 7, 10, 15, 20, 30, 50], "mean_resistivity_uohm_cm": {"r²SCAN": {"bulk": 15.2, "film": [52.9, 41.7, 35.7, 31.9, 27.3, 23.8, 20.8, 19.4, 17.9, 16.7], "line": [100.0, 72.4, 58.3, 49.7, 39.8, 32.3, 26.4, 23.4, 20.5, 18.2]}, "PBEsol": {"bulk": 14.3, "film": [50.4, 39.7, 33.9, 30.3, 26.0, 22.5, 19.7, 18.3, 16.9, 15.8], "line": [96.2, 69.3, 55.7, 47.5, 38.0, 30.7, 25.1, 22.2, 19.4, 17.2]}, "RPBE": {"bulk": 17.7, "film": [55.8, 44.4, 38.3, 34.4, 29.8, 26.2, 23.3, 21.8, 20.3, 19.2], "line": [102.0, 74.4, 60.3, 51.8, 42.0, 34.5, 28.7, 25.8, 22.9, 20.7]}, "r²SCAN with spin–orbit coupling": {"bulk": 15.8, "film": [54.3, 42.8, 36.7, 32.9, 28.2, 24.6, 21.6, 20.1, 18.6, 17.4], "line": [102.0, 74.0, 59.6, 50.9, 40.9, 33.2, 27.2, 24.2, 21.3, 19.0]}}, "least_and_most_of_the_orientations_tried_in_r²SCAN_uohm_cm": {"film": {"5 nm": [18.7, 43.6], "10 nm": [14.2, 31.9], "20 nm": [11.8, 26.5]}, "line": {"5 nm": [31.0, 65.6], "10 nm": [20.4, 42.2], "20 nm": [14.9, 30.7]}}, "by_top_face_in_r²SCAN_uohm_cm": {"(001), with the current along [100]": {"film": {"5 nm": 23.0, "10 nm": 16.5, "20 nm": 12.9}, "line": {"5 nm": 31.7, "10 nm": 20.6, "20 nm": 14.9}}, "(001), with the current at right angles to [100]": {"film": {"5 nm": 36.4, "10 nm": 29.5, "20 nm": 25.3}, "line": {"5 nm": 55.9, "10 nm": 39.3, "20 nm": 30.4}}, "(100), with the current along [001]": {"film": {"5 nm": 35.6, "10 nm": 25.9, "20 nm": 20.5}, "line": {"5 nm": 48.0, "10 nm": 32.0, "20 nm": 23.4}}, "(100), with the current at right angles to [001]": {"film": {"5 nm": 41.6, "10 nm": 31.9, "20 nm": 26.5}, "line": {"5 nm": 55.9, "10 nm": 39.3, "20 nm": 30.4}}, "(010), with the current along [100]": {"film": {"5 nm": 18.8, "10 nm": 14.2, "20 nm": 11.8}, "line": {"5 nm": 31.7, "10 nm": 20.5, "20 nm": 14.9}}, "(010), with the current at right angles to [100]": {"film": {"5 nm": 28.1, "10 nm": 21.6, "20 nm": 18.1}, "line": {"5 nm": 48.0, "10 nm": 32.0, "20 nm": 23.4}}, "(110), with the current along [001]": {"film": {"5 nm": 34.9, "10 nm": 25.6, "20 nm": 20.3}, "line": {"5 nm": 48.0, "10 nm": 32.0, "20 nm": 23.4}}, "(110), with the current at right angles to [001]": {"film": {"5 nm": 42.5, "10 nm": 31.8, "20 nm": 26.0}, "line": {"5 nm": 57.5, "10 nm": 39.4, "20 nm": 29.9}}, "(101), with the current along [10-1]": {"film": {"5 nm": 30.9, "10 nm": 22.5, "20 nm": 17.9}, "line": {"5 nm": 44.0, "10 nm": 28.5, "20 nm": 20.7}}, "(101), with the current at right angles to [10-1]": {"film": {"5 nm": 40.3, "10 nm": 31.2, "20 nm": 26.2}, "line": {"5 nm": 56.2, "10 nm": 39.5, "20 nm": 30.5}}, "(011), with the current along [100]": {"film": {"5 nm": 22.2, "10 nm": 16.0, "20 nm": 12.7}, "line": {"5 nm": 31.7, "10 nm": 20.5, "20 nm": 14.9}}, "(011), with the current at right angles to [100]": {"film": {"5 nm": 43.6, "10 nm": 31.5, "20 nm": 25.3}, "line": {"5 nm": 65.2, "10 nm": 42.2, "20 nm": 30.7}}, "(111), with the current along [10-1]": {"film": {"5 nm": 30.8, "10 nm": 22.4, "20 nm": 17.9}, "line": {"5 nm": 44.0, "10 nm": 28.5, "20 nm": 20.7}}, "(111), with the current at right angles to [10-1]": {"film": {"5 nm": 41.4, "10 nm": 31.4, "20 nm": 25.9}, "line": {"5 nm": 58.5, "10 nm": 40.0, "20 nm": 30.2}}}, "mean_resistivity_of_a_10_nm_line": {"range_across_methods_as_percent_of_their_mean": 12.0, "over_copper's_in_the_same_functional": {"r²SCAN": 3.97, "PBEsol": 3.83, "RPBE": 3.98, "r²SCAN with spin–orbit coupling": 4.09}}, "mean_resistivity_of_a_5_nm_line": {"range_across_methods_as_percent_of_their_mean": 8.7, "over_copper's_in_the_same_functional": {"r²SCAN": 3.42, "PBEsol": 3.31, "RPBE": 3.36, "r²SCAN with spin–orbit coupling": 3.51}}, "run_times": ["r²SCAN relaxation of the crystal, with a search for lower electronic states, in the DFT code (12 atoms): 575 s on 32 vCPUs (Intel Xeon).", "PBEsol relaxation of the crystal, with a search for lower electronic states, in the DFT code (12 atoms): 287 s on 32 vCPUs (AMD EPYC).", "RPBE relaxation of the crystal, with a search for lower electronic states, in the DFT code (12 atoms): 513 s on 32 vCPUs (AMD EPYC 9755).", "r²SCAN phonons and phonon-limited resistivity, in the DFT code (12 atoms): 16,107 s on 32 vCPUs (Intel Xeon).", "PBEsol phonons and phonon-limited resistivity, in the DFT code (12 atoms): 197 s on one H100.", "RPBE phonons and phonon-limited resistivity, in the DFT code (12 atoms): 6,714 s on 32 vCPUs (AMD EPYC).", "phonons and phonon-limited resistivity in the DFT code, with no result as it passed its time limit: 43,204 s on 32 vCPUs (Intel Xeon).", "r²SCAN with spin–orbit coupling phonons and phonon-limited resistivity, in the DFT code (12 atoms): 3,400 s on one H100."]}